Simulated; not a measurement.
{"formula": "LaCo5Ge3", "space_group": "Cmcm", "property": "electric field gradients and quadrupole couplings", "method": {"name": "r²SCAN", "program": "dft", "known_error": "In our tests on 74 crystals, none a known magnet or with a U, 83 quadrupole couplings lay typically 10% from the measured ones, but small ones can be far off, and in four salts with nearly degenerate d orbitals Fe's Mössbauer splittings were mostly 1.6 to 3 times too large."}, "notes": ["The gradients are for atoms at rest. Vzz is the tensor's principal value of largest size. A coupling is the size of eQVzz/h, for the isotope's tabulated quadrupole moment Q (Stone, IAEA, INDC(NDS)-0833, 2021). A site's number counts its element's sites in the structure's order.", "The gradients are those of the magnetic state, whose order, uneven filling of the orbitals or slight distortion can give a site a gradient or an asymmetry that the structure's symmetry forbids. Where it makes a site's atoms differ, the largest is given. An NQR line leaves out the hyperfine field of that order, which would split it.", "The remaining notes are on the crystal's structure and ground state.", "r²SCAN puts the magnetic metals Cr, Fe and Co too low in energy beside many of their compounds, so one that has been made can seem unstable, most of all where that element is among its competing phases.", "r²SCAN can give a metal moments that are too large, or that the real one lacks, and can choose the wrong order."], "caution": "Some of these results are doubtful; see the notes after them.", "structure": {"cell": {"a": 3.973, "b": 12.238, "c": 11.196}, "sites": [["La", "4c", 0, 0.1875, 0.25], ["Co", "4a", 0, 0, 0], ["Co", "8f", 0, 0.1847, 0.559], ["Co", "8f", 0, 0.4577, 0.1457], ["Ge", "4c", 0, 0.9008, 0.25], ["Ge", "8f", 0, 0.371, 0.5432]], "relaxed_in": "r²SCAN", "starting_structure": "a calculated one from the Alexandria database"}, "values": {"sites": {"La": {"Vzz_1e21_V_per_m2": 4.46, "asymmetry": 0.59, "isotope": "139La", "quadrupole_coupling_size_MHz": 22.2, "highest_NQR_line_MHz": 4.58}, "Co1": {"Vzz_1e21_V_per_m2": -3.9, "asymmetry": 0.7, "Vzz_axis": "at 78° to its shortest bond (to Co)", "isotope": "59Co", "quadrupole_coupling_size_MHz": 39.6, "highest_NQR_line_MHz": 8.05}, "Co2": {"Vzz_1e21_V_per_m2": -2.07, "asymmetry": 0.45, "Vzz_axis": "at 69° to its shortest bond (to Ge)", "isotope": "59Co", "quadrupole_coupling_size_MHz": 21.0, "highest_NQR_line_MHz": 4.41}, "Co3": {"Vzz_1e21_V_per_m2": -1.93, "asymmetry": 0.31, "Vzz_axis": "at 70° to its shortest bond (to Co)", "isotope": "59Co", "quadrupole_coupling_size_MHz": 19.6, "highest_NQR_line_MHz": 4.17}, "Ge1": {"Vzz_1e21_V_per_m2": 6.72, "asymmetry": 0.68, "isotope": "73Ge", "quadrupole_coupling_size_MHz": 31.8, "highest_NQR_line_MHz": 5.1}, "Ge2": {"Vzz_1e21_V_per_m2": -3.34, "asymmetry": 0.71, "isotope": "73Ge", "quadrupole_coupling_size_MHz": 15.8, "highest_NQR_line_MHz": 2.53}}}, "ground_state": {"method": "r²SCAN", "program": "dft", "energy_above_hull_meV_per_atom": 46, "magnetic_order": "antiferromagnetic", "kind_of_order_is_decided_in_this_method": false}, "notes_on_the_results": {"notes": ["By Löwdin's projections, Co1's d orbitals hold 7.72 electrons, and dxy + dx²−y² − (dxz + dyz)/2 − dz² is −0.19, with z along the axis of Vzz; Co2's d orbitals hold 7.93 electrons, and dxy + dx²−y² − (dxz + dyz)/2 − dz² is −0.10, with z along the axis of Vzz; Co3's d orbitals hold 7.85 electrons, and dxy + dx²−y² − (dxz + dyz)/2 − dz² is −0.06, with z along the axis of Vzz. These counts move charge from anions to cations, so they compare only between sites with like neighbours, and to about 0.03 electron. A positive imbalance makes Vzz more positive, but uneven p orbitals, which aren't counted, often outweigh it.", "At La, Ge1 and Ge2, a coarser mesh of k-points may change the gradient by up to a quarter, or by 0.04 × 10²¹ V/m² where it is small.", "The remaining notes are on the crystal's structure and ground state.", "The magnetic order is undecided, since the lowest states are too close to rank with confidence.", "In its magnetic order, a distortion strains the crystal by up to 0.9% and shifts atoms by up to 0.01 Å, which is averaged out in the structure that is given."]}, "run_times": {"this_property": ["r²SCAN single point with electric field gradients, 2 runs (36 atoms, spin-polarised): 2.8 min (96 k-points) and 8.3 min (192 k-points) on 16 vCPUs (Intel Xeon).", "r²SCAN single point (36 atoms, 192 k-points, spin-polarised): 9.0 min on 16 vCPUs (Intel Xeon).", "Together these used 5.3 vCPU-hours."]}}